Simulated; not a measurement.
{"formula": "Cs2NaCaCl5", "space_group": "Cmc2_1", "property": "spin–orbit splittings at the band edges", "method": {"name": "r²SCAN with spin–orbit coupling", "program": "dft", "known_error": "In our tests on 11 semiconductors with no atom heavier than tellurium, r²SCAN's split-off energies were typically 5% under the measured ones (in Carrier and Wei, arXiv:cond-mat/0403409), while its gaps are usually too narrow, and its spin splittings have had only one test against measurement (Sakano et al., arXiv:1205.3005)."}, "notes": ["The bands, and so the gap, were made self-consistent with spin–orbit coupling, with no atom moved.", "The remaining notes are on the crystal's structure and ground state.", "The gap of a halide in r²SCAN+rVV10 is typically 25 to 35% too narrow, by our tests."], "caution": "The crystal's structure or ground state is in some doubt; see the notes after the results.", "values": {"r²SCAN_gap_without_the_coupling_eV": 5.56, "r²SCAN_gap_with_the_coupling_eV": 5.51, "valence_top_at": "Γ", "conduction_bottom_at": "Γ", "valence_spin_splitting_meV": 0, "valence_spin_splitting_coefficient_α_eV_Å": "under 0.05", "conduction_spin_splitting_meV": 0, "conduction_spin_splitting_coefficient_α_eV_Å": "under 0.05"}, "structure": {"cell": {"a": 4.29, "b": 18.511, "c": 14.25}, "sites": [["Cs", "4a", 0, 0.1073, 0], ["Cs", "4a", 0, 0.1399, 0.3947], ["Na", "4a", 0, 0.4891, 0.2217], ["Ca", "4a", 0, 0.2062, 0.6823], ["Cl", "4a", 0, 0.0623, 0.6374], ["Cl", "4a", 0, 0.2833, 0.0588], ["Cl", "4a", 0, 0.3142, 0.3058], ["Cl", "4a", 0, 0.3546, 0.6949], ["Cl", "4a", 0, 0.495, 0.9021]], "relaxed_in": "r²SCAN+rVV10", "starting_structure": "a calculated one from the Alexandria database"}, "ground_state": {"method": "r²SCAN+rVV10", "program": "dft", "energy_above_hull_meV_per_atom": 61, "magnetic_order": "none"}, "notes_on_the_results": {"notes": ["Without the coupling, neither edge is a threefold level that lies clear of the other bands, so no split-off energy is given.", "Spins at the valence edge: the band's two branches lie within 1 meV of each other. Near Γ they have no splitting that is linear in k, or one with a coefficient under 0.05 eV Å. The fit gives about 0.007, which is too small to be resolved here.", "Spins at the conduction edge: the band's two branches lie within 1 meV of each other. Near Γ they have no splitting that is linear in k, or one with a coefficient under 0.05 eV Å.", "The remaining notes are on the crystal's structure and ground state.", "The crystal's relaxation moved far from the starting structure."]}, "run_times": {"this_property": ["r²SCAN single point, 2 runs (18 atoms): 18 s (20 k-points) and 42 s (80 k-points) on 4 vCPUs (Intel Xeon).", "r²SCAN single point with band energies, 2 runs (18 atoms, 20 k-points): 14 s (bands at 19 k-points) and 33 s (bands at 55 k-points) on 16 vCPUs (Intel Xeon).", "r²SCAN+SOC single point with band energies (18 atoms, 20 k-points, with a search for the band edges over many further k-points): 66 s on 16 vCPUs (AMD EPYC).", "Together these used 34 vCPU-minutes."]}}